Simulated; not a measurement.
{"material": "amorphous Ge₃₄Te₄₅S₂₁", "family": "selector and phase-change alloys", "design": {"base": "Te", "second": "Ge", "second_percent": 34, "third": "S", "third_percent": 21, "fourth": null, "fourth_percent": 0}, "nominal_atomic_percent": {"Ge": 34.0, "S": 21.0, "Te": 45.0}, "method": "One cell of this glass, which learned potentials quenched from the melt and DFT then relaxed. One cell's values scatter about the glass's. The melts were cooled under a load, which was chosen to bring six trial glasses near their measured densities. So fast a quench leaves more disorder than a real glass has, and the composition may really crystallise or unmix. VASP then calculated the cells in r²SCAN+rVV10 at one k-point, without spin. A cell counts as relaxed if no force is over 0.15 eV/Å. A learned potential proposes how the ions follow a strain or a field, and directions in which it slides are pinned. That can leave one cell's modulus a fifth too high. The moduli are Voigt's averages, an upper bound. Neighbours are counted within 0.4 Å of the sum of their covalent radii but not across four-membered rings, and their means are over the atoms. The mean bond length averages each kind of bond's median. The formation energy is from the elements' crystals and molecules, whose runs had their own cutoff and k-meshes, with no correction. The electrons' responses are plain r²SCAN's. The spectrum is of independent electrons on a finer mesh, with the empty bands raised by HSE06's shift. Tauc's line is fitted where α is 100,000 to 400,000 per cm. The index is at 1550 nm, from that spectrum alone. The index leaves out the defects' absorption, below the Tauc gap or under 0.25 eV in r²SCAN. A nearly gapless cell's index can be a fifth from the others'.", "check_against_measurements": {"summary": "Against measurements on chalcogenide films and glasses, this method's mean error, and its root-mean-square error in a change, were: density 3% low and 4% (32 cases, and 1 with no value); Young's modulus 14% low and 20% (32 cases); index 7% high and 11% (18 cases); dielectric constant κ 4% high and 24% (8 cases, and 2 with no value); Tauc gap 22% low and 29% (27 cases). Over amorphous materials of all sorts, they were 1% high and 2% for 50 bond lengths, and 1% high and 13% for 53 coordination numbers. Between like materials the Tauc gap did no better than predicting no change. There were too few cases to judge dielectric constant κ. No formation energy or thermal conductivity was compared.", "properties": {"density": {"bar": "met", "least_change_taken_as_resolved": "10%"}, "Young's modulus": {"bar": "missed, with an error in a change of 20%, against a bar of 13% and 44% for predicting no change", "least_change_taken_as_resolved": "22%"}, "refractive index": {"bar": "missed, with an error in a change of 11%, against a bar of 3.5% and 22% for predicting no change", "least_change_taken_as_resolved": "13%"}, "mean bond length": {"bar": "missed, with an error in a change of 2.7% among films, against a bar of 2% and 22% for predicting no change", "least_change_taken_as_resolved": "4%"}, "mean coordination number": {"bar": "missed, with an error in a change of 13% (15% among films), against a bar of 10% and 69% for predicting no change", "least_change_taken_as_resolved": "17%"}}, "failed": {"Tauc gap, between like materials": "an error in a change of 29%, against a bar of 9% and 24% for predicting no change"}}, "atoms_in_the_cell": {"Ge": 34, "S": 21, "Te": 45}, "density_g_per_cm3": 4.69, "youngs_modulus_gpa": 20.914, "mean_coordination": 2.7, "mean_bond_length_angstrom": 2.543, "formation_energy_ev_per_atom": -0.036, "bulk_modulus_gpa": 17.942, "shear_modulus_gpa": 8.009, "failures": [], "structure_from_the_learned_potential": {"cubic_cell_side_angstrom": 14.643, "positions_angstrom": {"Ge": [[3.601, 8.505, 5.577], [5.147, 12.775, 0.71], [5.42, 3.41, 13.571], [12.161, 4.963, 8.413], [3.732, 5.151, 6.876], [13.548, 14.534, 10.119], [6.922, 0.509, 5.214], [6.998, 5.746, 1.817], [10.056, 5.979, 6.076], [3.83, 3.419, 10.387], [9.065, 12.006, 5.687], [2.579, 7.048, 0.85], [10.442, 9.584, 0.433], [7.894, 12.548, 9.083], [3.062, 9.067, 9.084], [4.171, 1.091, 7.682], [14.252, 13.696, 6.775], [14.14, 1.375, 1.135], [5.418, 11.63, 11.068], [11.186, 13.075, 8.188], [13.744, 9.086, 0.812], [12.356, 6.322, 12.091], [3.432, 11.344, 12.537], [13.926, 12.424, 1.173], [8.689, 5.504, 13.718], [11.78, 2.472, 13.739], [1.45, 10.656, 7.326], [4.799, 2.18, 4.348], [11.71, 1.679, 9.763], [2.686, 12.61, 8.818], [7.52, 8.303, 5.584], [11.443, 7.28, 8.939], [5.736, 1.584, 0.654], [6.213, 10.909, 3.21]], "S": [[8.4, 6.306, 4.645], [3.699, 13.707, 6.93], [6.473, 13.522, 10.515], [0.665, 10.67, 0.791], [3.543, 1.268, 9.82], [10.676, 11.208, 7.069], [10.181, 7.92, 7.173], [8.331, 4.155, 0.921], [12.423, 12.559, 9.962], [12.179, 14.547, 6.852], [3.4, 3.172, 12.586], [4.546, 8.026, 7.552], [14.036, 11.481, 6.845], [2.643, 10.488, 5.364], [0.749, 14.16, 1.192], [4.601, 10.936, 9.1], [3.154, 12.578, 14.357], [0.612, 14.586, 8.55], [6.145, 14.344, 14.082], [6.395, 10.941, 0.894], [9.362, 14.225, 8.783]], "Te": [[2.208, 5.096, 9.19], [2.719, 4.347, 1.41], [11.531, 1.011, 1.372], [0.431, 14.29, 4.417], [13.204, 8.999, 9.601], [3.558, 1.093, 2.147], [6.675, 1.717, 7.592], [4.247, 9.028, 13.372], [4.562, 13.266, 3.171], [1.118, 11.279, 11.417], [11.656, 3.229, 3.22], [7.349, 2.858, 11.874], [10.447, 1.073, 12.069], [8.096, 2.737, 3.991], [0.433, 14.027, 12.225], [11.465, 5.023, 14.308], [11.912, 9.481, 2.63], [6.147, 4.55, 10.096], [5.595, 5.961, 14.098], [8.768, 10.147, 3.829], [1.951, 6.539, 5.283], [5.432, 8.335, 3.663], [14.399, 2.278, 13.322], [12.366, 5.877, 4.684], [14.517, 3.394, 2.765], [3.39, 7.249, 11.279], [9.93, 6.855, 10.968], [9.524, 14.322, 4.727], [13.188, 3.83, 10.469], [2.668, 2.585, 6.067], [6.735, 12.062, 6.779], [9.791, 12.103, 0.194], [14.524, 6.699, 1.368], [13.117, 12.365, 3.619], [12.288, 8.997, 13.258], [12.266, 12.819, 13.81], [4.742, 4.655, 3.279], [7.078, 9.843, 11.942], [9.945, 3.881, 7.595], [7.881, 0.911, 1.945], [13.873, 4.483, 6.523], [0.301, 8.119, 7.472], [1.153, 6.659, 13.269], [8.373, 8.063, 0.436], [9.014, 10.402, 10.0]]}}, "structure_relaxed_by_dft": {"cubic_cell_side_angstrom": 14.652, "positions_angstrom": {"Ge": [[3.321, 8.528, 5.535], [5.74, 12.734, 0.656], [6.054, 3.245, 12.966], [11.714, 4.923, 8.226], [3.755, 5.423, 6.94], [13.297, 0.066, 10.083], [7.125, 0.041, 4.933], [7.09, 6.228, 2.05], [9.123, 5.778, 6.282], [3.819, 3.434, 10.045], [8.972, 11.427, 5.73], [2.672, 6.846, 0.589], [10.766, 9.579, 0.419], [7.748, 12.361, 9.031], [2.21, 9.214, 10.059], [3.761, 0.94, 7.496], [14.062, 13.874, 6.763], [14.639, 1.534, 1.09], [5.242, 11.356, 11.012], [11.027, 13.06, 8.154], [14.036, 9.243, 1.07], [12.571, 6.545, 12.088], [3.609, 11.223, 12.878], [14.168, 12.712, 1.212], [9.289, 5.291, 14.55], [12.014, 2.742, 14.013], [1.145, 10.773, 7.486], [4.833, 2.303, 4.315], [11.412, 1.785, 9.85], [2.484, 12.561, 9.002], [6.658, 8.14, 5.782], [10.849, 7.07, 9.036], [6.235, 1.391, 0.045], [6.614, 10.873, 3.279]], "S": [[7.099, 5.825, 5.362], [3.518, 13.445, 7.039], [6.139, 13.277, 10.288], [0.858, 10.928, 1.153], [3.394, 1.267, 9.688], [10.625, 11.044, 7.222], [9.132, 7.592, 7.631], [8.991, 4.989, 2.21], [12.304, 12.652, 9.949], [11.925, 14.595, 6.805], [3.893, 3.387, 12.292], [4.544, 7.753, 7.269], [13.903, 11.663, 6.625], [2.458, 10.541, 5.577], [1.156, 14.271, 1.038], [4.059, 10.549, 9.255], [3.598, 12.547, 0.018], [0.381, 0.083, 8.556], [6.576, 14.036, 13.684], [6.89, 10.861, 0.974], [9.109, 14.118, 8.639]], "Te": [[2.207, 5.293, 9.212], [2.995, 4.126, 1.159], [12.043, 1.076, 1.648], [0.427, 0.167, 4.602], [12.725, 8.84, 9.429], [4.158, 1.194, 1.738], [6.366, 1.614, 7.141], [4.46, 8.978, 13.955], [5.181, 13.497, 3.151], [1.235, 10.955, 11.952], [12.2, 3.003, 3.577], [7.803, 3.01, 11.002], [10.338, 1.546, 12.358], [7.868, 2.32, 3.747], [0.36, 14.511, 12.136], [12.249, 5.317, 14.582], [12.043, 9.51, 2.699], [6.093, 4.119, 8.945], [6.254, 5.593, 14.104], [8.833, 9.456, 3.982], [1.815, 6.447, 5.283], [5.015, 8.613, 3.506], [14.62, 2.454, 13.16], [10.939, 6.018, 4.394], [0.459, 3.558, 2.708], [3.69, 7.445, 11.714], [9.939, 6.949, 11.428], [9.382, 13.554, 4.329], [13.099, 3.86, 10.11], [2.348, 2.394, 5.867], [6.602, 11.642, 6.777], [10.009, 12.085, 0.207], [0.574, 7.281, 2.172], [12.991, 13.134, 3.477], [12.771, 9.139, 13.37], [12.436, 13.006, 13.879], [4.711, 4.817, 3.231], [6.991, 9.665, 11.905], [9.622, 3.523, 7.55], [8.495, 1.286, 1.311], [13.115, 5.515, 6.113], [14.615, 8.29, 7.394], [1.315, 6.525, 12.947], [8.719, 8.028, 0.037], [8.996, 10.337, 10.067]]}}, "run_times": ["melt and quench on a learned NEP in LAMMPS, and an anneal on PET-MAD-S 1.6, 6 runs (100 atoms): 1,249 to 1,639 s each on 4 vCPUs (AMD EPYC).", "r²SCAN+rVV10 relaxation in VASP, 6 runs (100 atoms): 633 to 3,570 s each on 16 vCPUs (AMD EPYC).", "r²SCAN response to a field in VASP, 4 runs (100 atoms): 1,752 to 4,206 s each on 16 vCPUs (AMD EPYC, Intel Xeon).", "r²SCAN+rVV10 force constants in VASP, 4 runs (100 atoms): 494 to 887 s each on 16 vCPUs (AMD EPYC, Intel Xeon).", "r²SCAN+rVV10 elastic constants in VASP, 6 runs (100 atoms): 910 to 1,746 s each on 16 vCPUs (AMD EPYC, Intel Xeon).", "HSE06 levels in VASP, 4 runs (100 atoms): 192 to 328 s each on 16 vCPUs (AMD EPYC, Intel Xeon).", "r²SCAN optical spectrum in VASP, 4 runs (100 atoms): 498 to 1,010 s each on 16 vCPUs (AMD EPYC, Intel Xeon)."]}